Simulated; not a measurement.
{"title": "H• breaking the Si–O back bond of (*O)₃SiF, from the O side, on amorphous SiO₂ with 4.1 F per nm², at site 1", "sort": "a radical's attack on a back bond", "process": "chemical etching, by neutral molecules or atoms in a vacuum, with no ions, light or solvent", "equation": "(*O)₃SiF + H(g) → (*O)₂SiF• + *OH", "notation": "A star marks an atom that is bound to the rest of the solid, a dot a dangling bond, and (g) one molecule or atom in the gas.", "surface": "amorphous SiO₂ with 4.1 F per nm². The values are those of this slab's site 1 alone, and a glass's other sites can differ widely, even with the same formula.", "molecules": ["H, hydrogen atom"], "series": [{"series": "A radical breaks one of a surface atom's bonds (the surface: amorphous SiO₂ with 4.1 F per nm²; the site: 1; the bond: to *O (a back bond); the atom's end groups: F; the atom's bonds to the solid: 3; the atom that the radical attacks: its neighbour)", "what_changes": "the etchant", "here": "H"}, {"series": "A radical breaks one of a surface atom's bonds (the etchant: H; the surface: amorphous SiO₂ with 4.1 F per nm²; the site: 1; the bond: to *O (a back bond); the atom's end groups: F; the atom's bonds to the solid: 3)", "what_changes": "the atom that the radical attacks", "here": "its neighbour"}, {"series": "A radical breaks one of a surface atom's bonds (the etchant: H; the atom's end groups: F; the atom's bonds to the solid: 3; the atom that the radical attacks: its neighbour; the kind of bond: one to the solid)", "what_changes": "the surface and its site", "here": "amorphous SiO₂ with 4.1 F per nm²; site 1; (*O)₃SiF; bond to *O (a back bond)"}, {"series": "A radical breaks one of a surface atom's bonds (the etchant: H; the surface: amorphous SiO₂ with 4.1 F per nm²; the site: 1; the atom's end groups at first: F; the atom that the radical attacks: its neighbour; the kind of bond: one to the solid; the earlier steps' gas: HF)", "what_changes": "the number of earlier steps on that atom", "here": "0, (*O)₃SiF, bond to *O (a back bond)"}], "method": {"slab": "The slab was cut from a glass that the learned potential PET-MAD-S 1.6 quenched from the melt, and that r²SCAN+rVV10 relaxed to zero stress. Its lower part is held, and the cut bonds there are capped with H or OH. That potential chose which silanols to condense, and annealed the top, and r²SCAN+rVV10 then chose among several forms. F took the place of every silanol's OH, and one Si bears two. For this record DFT relaxed all but the 34 held atoms of the slab's 95 (Si₂₉H₆O₅₄F₆), in a periodic cell of 12.05 by 12.04 Å at 91° (1.45 nm²) that is 25 Å high. The cell's sides and the held atoms' places were set beforehand, with our DFT code, another plane-wave PAW code.", "dft": "Plane-wave PAW DFT in VASP 6.6.1, with a cutoff of 500 eV, the Γ point alone, Gaussian smearing of 0.01 eV and a dipole correction. Each gas is one molecule in a box, at the same cutoff. The PAW datasets are VASP's F_GW_new, H_GW, O_GW_new and Si, whose projectors are applied in real space on slabs. Structures were converged on r²SCAN+rVV10's own forces, to 0.03 eV/Å unless a doubt says otherwise, by our optimiser, in which a learned potential only chooses the next point. Each energy is then a single point from a fresh start, with its total moment held at a whole number. Where a closed shell on a slab had orbitals that polarise easily, or a narrow gap, a start with opposed moments was tried too, and a triplet if that won, if the gap was narrow or, in r²SCAN+rVV10, if one atom had filled and empty levels close together. A molecule with a small gap was tried at other total moments. Other methods began from r²SCAN+rVV10's moments, and on a slab kept an open shell's total. The lowest state is given, and that search can miss a lower one. The values in HSE06-D3(BJ), rev-vdW-DF2 and RPBE are such single points on r²SCAN+rVV10's structures, and not those methods' own minima or saddles. RPBE has no dispersion term, so can put a state that dispersion binds, as it does a large adsorbed molecule, far too high. Short launches in RPBE start each run, seed its spins, and print the charges of r²SCAN+rVV10's orbitals, which they then hold still. Their energies and forces, of which VASP can warn, aren't used. HSE06's exact exchange is on VASP's coarser grid (PRECFOCK = Fast), which by an estimate puts about 1% of such cases off by 0.02 to 0.05 eV, or over 10% of a small value.", "search": "Paths were searched with the potential PET-MAD (PET-MAD-S 1.6, learned from r²SCAN without spin), with D3(BJ) added. From 3 choices of reacting atoms it relaxed 99 poses with the bonds half made, tried to climb from 10 of them to saddles, and drove the bonds from 26 other starts, and found 23 paths, repeats included. 2 of the lowest paths were then tried in DFT. The record gives one that runs downhill from the gas if there is one, and otherwise the lowest, preferring those without side reactions. Each saddle has a negative curvature in DFT, and was followed down on both sides. A lower path, or another reaction altogether, may exist. Any barrier between the gas and the path's start wasn't searched for in DFT. Beside those counts, a second search from 25 new starts, with another learned potential, offered DFT two further paths. The path that is given came from it. Paths that begin after some other reaction were refused. The lowest product was also sought by a second search, from new starts. Products with no other broken bond were also sought from every side of the bond. In a further try DFT led the etchant to the bond along 5 open lines, which PET-MAD had helped to choose. On a line, one of the etchant's atoms was held near points 0.2 Å apart while the rest relaxed roughly, and was then let go. Saddles were sought freely from the humps of any line that ended as asked. Of 5 starts, 1 gave the step's new bonds with no other change, and none took the etchant to another atom or bond. That gave no sound path that is over 0.1 eV lower.", "clusters": "A value “on a cluster” is the slab's in HSE06-D3(BJ), plus the named method's less HSE06-D3(BJ)'s on H6FO3Si2, which is cut from each structure around the reacting atoms, with H on its 5 cut bonds. A gas is its own cluster. Those runs are PySCF's, all-electron and scalar-relativistic (X2C), with density fitting and no counterpoise correction. The functionals are in x2c-TZVPPall with added diffuse functions, and the VV10 and rVV10 terms are evaluated on densities that were converged without them. CCSD(T) is on restricted Hartree–Fock orbitals in x2c-TZVPPall, with a frozen core, and without the empty natural orbitals that MP2 and HSE06 hardly fill. MP2 adds those orbitals and the step to x2c-QZVPPall with diffuse functions, without extrapolating. Whatever the cluster leaves out, such as most of a molecule's binding by dispersion, stays the hybrid's. As a test of the cut, the change from r²SCAN+rVV10 to HSE06-D3(BJ) in the barrier differs by 0.03 eV between cluster and slab, or 2% of that value. In six steps of deposition, ωB97M-V's values on a cluster lay a mean 0.07 eV (6%) from its values on the whole slab in our DFT code, mostly binding more, and 0.19 eV (25%) for one adsorption.", "zero_point_terms": "They are harmonic, from the vibrations of 7 atoms at and around the reacting bonds, with all the others held. DFT's are from central differences of 0.03 Å, which soften the turning of an X–H, so that a free H₂'s or HF's reads up to about 200i cm⁻¹. "}, "known_errors": ["For five abstractions of H from silanes and germane by H or Br atoms in the gas, whose measured activation energies are 0.03 to 0.22 eV, r²SCAN+rVV10 and HSE06-D3(BJ) gave no barrier, and CCSD(T) on r²SCAN+rVV10's paths was 67% too low, so all missed our mark. The highest step of one atom's removal didn't predict the measured activation energies of eight whole etches of Si and SiO₂, and missed our mark. Three of those, all by halogens or their atoms, had a stage for which no path to a stable product was found, and the other five were off by 0.8 eV on average (about 80%). These checks, and any counts of repeated searches, are from calculations in our DFT code, another code. The quickest 26 of 28 steps that were searched afresh in both codes had the same sort of outcome, though in one a search found only a part of the path. Their r²SCAN+rVV10 barriers and other energies differed by a mean 0.018 eV (under 2%), and by at most 0.05 eV but for two reaction energies (0.13 and 0.28 eV), whose searches probably found different products. The other 2 weren't compared.", "In a random 44 steps with a whole barrier, a harder search from another seed moved that by a mean 0.04 eV (3%), and lowered no highest saddle by over 0.05 eV, but in two it found only a barrier 0.3 or 0.5 eV (5 or 48%) higher. Of eight with a partial or stray path, it lowered one by 1.05 eV (75% of those barriers' mean). Of 11 with no barrier, it gave a saddle in one. ", "Energies are electronic ones, extrapolated to no smearing, with no zero-point, thermal or entropy terms and no spin–orbit coupling. They hold for this slab and coverage, and the slab's size wasn't varied for this case.", "A radical's barrier depends on the side from which it comes, and even a harder search can miss the best side. "], "doubts": ["Semilocal DFT spreads an unpaired electron too widely, which usually lowers a radical's barriers, and can remove them.", "Some of these results are doubtful; see the notes after them."], "reacting_bonds": {"mechanism_searched": "The radical binds to O, and the bond parts. An attack on the bond's other atom is another step.", "site_and_mechanism": "directly", "bonds_to_form": ["O63–H96"], "bonds_to_break": ["Si74–O63"]}, "outcome": "One saddle was found on the path.", "values": [{"quantity": "barrier", "definition": "The energy of the saddle less that of the path's start.", "eV": {"r²SCAN+rVV10": 1.27, "CCSD(T) on a cluster": 1.75, "HSE06-D3(BJ)": 1.42, "rev-vdW-DF2": 0.99, "RPBE": 1.04, "ωB97M-V on a cluster": 1.59}, "agreement": "The slab's 3 methods with dispersion span 0.43 eV, or 34% of r²SCAN+rVV10's value.", "zero_point_term_to_add_eV": {"r²SCAN+rVV10": 0.01}}, {"quantity": "saddle's energy from the gas", "definition": "The energy of the saddle less that of the reactants apart. It's negative where the saddle lies below the gas's level.", "eV": {"r²SCAN+rVV10": 1.17, "CCSD(T) on a cluster": 1.7, "HSE06-D3(BJ)": 1.36, "rev-vdW-DF2": 0.88, "RPBE": 1.14, "ωB97M-V on a cluster": 1.57}, "agreement": "The slab's 3 methods with dispersion agree on the sign, and span 0.48 eV, or 41% of r²SCAN+rVV10's value. RPBE, without dispersion, has the same sign as r²SCAN+rVV10.", "zero_point_term_to_add_eV": {"r²SCAN+rVV10": 0.04}}, {"quantity": "reverse barrier", "definition": "The energy of the saddle less that of the path's end.", "eV": {"r²SCAN+rVV10": 1.32, "CCSD(T) on a cluster": 1.72, "HSE06-D3(BJ)": 1.56, "rev-vdW-DF2": 1.28, "RPBE": 1.71, "ωB97M-V on a cluster": 1.59}, "agreement": "The slab's 3 methods with dispersion span 0.28 eV, or 21% of r²SCAN+rVV10's value.", "zero_point_term_to_add_eV": {"r²SCAN+rVV10": -0.17}}, {"quantity": "largest rise", "definition": "Each method's own largest rise from one state to a later one, between the reactants and the products, among the states that it calculated. In r²SCAN+rVV10 it's from the path's start to the saddle.", "eV": {"r²SCAN+rVV10": 1.27, "CCSD(T) on a cluster": 1.75, "HSE06-D3(BJ)": 1.42, "rev-vdW-DF2": 0.99, "RPBE": 1.14, "ωB97M-V on a cluster": 1.59}, "agreement": "The slab's 3 methods with dispersion span 0.43 eV, or 34% of r²SCAN+rVV10's value.", "zero_point_term_to_add_eV": {"r²SCAN+rVV10": 0.01}}, {"quantity": "adsorption energy", "definition": "The energy of the path's start less that of the reactants apart. It's negative where the gas binds, before it reacts. Only places near the reacting sites were searched.", "eV": {"r²SCAN+rVV10": -0.1, "CCSD(T) on a cluster": -0.05, "HSE06-D3(BJ)": -0.06, "rev-vdW-DF2": -0.11, "RPBE": 0.1, "ωB97M-V on a cluster": -0.03}, "agreement": "The slab's 3 methods with dispersion agree on the sign, and span 0.05 eV. RPBE, without dispersion, has the opposite sign to r²SCAN+rVV10.", "zero_point_term_to_add_eV": {"r²SCAN+rVV10": 0.03}}, {"quantity": "reaction energy", "definition": "The energy of the path's end less that of the reactants apart. It's negative where the step releases energy. The product is the minimum in which this path ends, and may not be the lowest.", "eV": {"r²SCAN+rVV10": -0.15, "CCSD(T) on a cluster": -0.02, "HSE06-D3(BJ)": -0.21, "rev-vdW-DF2": -0.41, "RPBE": -0.57, "ωB97M-V on a cluster": -0.02}, "agreement": "The slab's 3 methods with dispersion agree on the sign, and span 0.26 eV, or 173% of r²SCAN+rVV10's value. RPBE, without dispersion, has the same sign as r²SCAN+rVV10.", "zero_point_term_to_add_eV": {"r²SCAN+rVV10": 0.22}}, {"quantity": "reaction energy to the lowest product found", "definition": "The same equation's energy, to the lowest product of a separate search over sites and conformers, which a learned potential proposed and DFT relaxed. No path to that product was calculated. This case's series take this value. Its route or site: directly. In it Si74 is bonded to F94, O63 and O77; O78 is bonded to H96 and Si71; H96 is bonded to O78.", "eV": {"r²SCAN+rVV10": -0.26, "HSE06-D3(BJ)": -0.34, "rev-vdW-DF2": -0.5, "RPBE": -0.61}, "agreement": "The slab's 3 methods with dispersion agree on the sign, and span 0.24 eV, or 92% of r²SCAN+rVV10's value. RPBE, without dispersion, has the same sign as r²SCAN+rVV10."}], "rate_constants": {"about": "log₁₀ of rates in s⁻¹ over one saddle at one site, by harmonic transition-state theory. Each takes its method's energies, and r²SCAN+rVV10's quantum vibrations of the atoms that the zero-point terms cover, with those under 50 cm⁻¹ raised to that. The spread is that of the methods with dispersion. It isn't the whole error, since tunnelling, other paths, anharmonic motion and the other atoms' entropy are left out. None is given where a barrier is too low for the theory, or from a molecule that the method binds by under 3kT. They haven't been checked against measurements, and aren't rates of growth or etching.", "tables": [{"of": "From the gas over the saddle. It's for a free site and an ideal gas at 1 Torr, and holds while adsorbed molecules mostly desorb again. None is given where they would mostly fill the site.", "rates": [{"celsius": 25, "log10_per_second": {"r²SCAN+rVV10": -14.9, "CCSD(T) on a cluster": -24.0, "HSE06-D3(BJ)": -18.2, "rev-vdW-DF2": -10.0, "RPBE": -14.5, "ωB97M-V on a cluster": -21.7}, "spread_in_decades": 14.0}, {"celsius": 250, "log10_per_second": {"r²SCAN+rVV10": -6.3, "CCSD(T) on a cluster": -11.4, "HSE06-D3(BJ)": -8.1, "rev-vdW-DF2": -3.5, "RPBE": -6.0, "ωB97M-V on a cluster": -10.1}, "spread_in_decades": 7.9}, {"celsius": 600, "log10_per_second": {"r²SCAN+rVV10": -1.6, "CCSD(T) on a cluster": -4.7, "HSE06-D3(BJ)": -2.7, "rev-vdW-DF2": 0.0, "RPBE": -1.5, "ωB97M-V on a cluster": -4.0}, "spread_in_decades": 4.7}]}, {"of": "From the path's start over the saddle. The molecule can desorb instead, so this doesn't rank gases by how readily they react.", "rates": [{"celsius": 25, "log10_per_second": {"r²SCAN+rVV10": null, "CCSD(T) on a cluster": null, "HSE06-D3(BJ)": null, "rev-vdW-DF2": -4.9, "RPBE": null, "ωB97M-V on a cluster": null}}]}, {"of": "Backwards from the path's end over the saddle.", "rates": [{"celsius": 25, "log10_per_second": {"r²SCAN+rVV10": -7.5, "CCSD(T) on a cluster": -14.2, "HSE06-D3(BJ)": -11.6, "rev-vdW-DF2": -6.8, "RPBE": -14.0, "ωB97M-V on a cluster": -12.0}, "spread_in_decades": 7.4}, {"celsius": 250, "log10_per_second": {"r²SCAN+rVV10": 0.8, "CCSD(T) on a cluster": -3.0, "HSE06-D3(BJ)": -1.5, "rev-vdW-DF2": 1.2, "RPBE": -2.9, "ωB97M-V on a cluster": -1.8}, "spread_in_decades": 4.2}, {"celsius": 600, "log10_per_second": {"r²SCAN+rVV10": 5.3, "CCSD(T) on a cluster": 3.0, "HSE06-D3(BJ)": 3.9, "rev-vdW-DF2": 5.5, "RPBE": 3.1, "ωB97M-V on a cluster": 3.7}, "spread_in_decades": 2.5}]}]}, "states": {"about": "All of these are r²SCAN+rVV10's, unless a key names another method. An atom's number is its place in the cell, and a bonded neighbour is any atom within about 1.3 times the sum of the covalent radii, which at a saddle can be a mere contact. Energies count from the surface before the step, with any arriving gas far away. An imaginary wavenumber is from DFT's curvature along a direction that the optimiser's model gave, so its size is roughly a lower limit. Stiff vibrations are the harmonic ones above 1300 cm⁻¹, of the atoms around the reacting bonds alone. An atom's moment is that within its Voronoi cell. A slab's gap and edges are those of the whole thin slab at its k-points, surface states and underside included, so they aren't the material's own. The dipole is the whole cell's, and is positive where its positive end is on top. Bader's charges are from VASP's smooth valence density, in basins that critic2 found, and in tests lay up to 0.23 e from those of our DFT code (about 6% of Si's, and 10% of H's). ", "in_order": [{"state": "the surface before the step", "is": "a minimum", "lengths_Å": {"Si74–O63": 1.64}, "bonded_neighbours_Å": {"O63": "Si48 1.62, Si74 1.64", "Si74": "F94 1.56, O77 1.61, O78 1.62, O63 1.64"}, "bader_charges_e": {"O63": -1.62, "Si74": 3.26}, "gap_eV": {"r²SCAN+rVV10": 6.49, "HSE06-D3(BJ)": 7.63}, "band_edges_from_the_vacuum_eV": {"r²SCAN+rVV10": {"highest_filled": -8.84, "lowest_empty": -2.35}, "HSE06-D3(BJ)": {"highest_filled": -9.82, "lowest_empty": -2.19}}, "dipole_e_Å": -0.9, "angles_deg": {"Si74–O63–Si48": 125}}, {"state": "the arriving gas", "is": "an atom of H", "bonded_neighbours_Å": {"H96": "none"}, "bader_charges_e": {"H96": 0.0}, "moments_muB": {"molecule": 1.0, "H96": 1.0}}, {"state": "the path's start", "is": "a minimum", "energy_eV": -0.1, "lengths_Å": {"O63–H96": 2.87, "Si74–O63": 1.64}, "bonded_neighbours_Å": {"O63": "Si48 1.62, Si74 1.64", "Si74": "F94 1.56, O77 1.61, O78 1.62, O63 1.64", "H96": "none"}, "bader_charges_e": {"O63": -1.62, "Si74": 3.26, "H96": 0.01}, "moments_muB": {"cell": 1.0, "H96": 0.94}, "gap_eV": {"r²SCAN+rVV10": 4.88, "HSE06-D3(BJ)": 6.45}, "dipole_e_Å": -0.89}, {"state": "the saddle", "is": "a saddle", "energy_eV": 1.17, "lengths_Å": {"O63–H96": 1.2, "Si74–O63": 1.84}, "angles_deg": {"Si74–O63–H96": 132}, "imaginary_wavenumber_per_cm": 1061, "bonded_neighbours_Å": {"O63": "H96 1.20, Si48 1.68, Si74 1.84", "Si74": "F94 1.57, O77 1.62, O78 1.65, O63 1.84", "H96": "O63 1.20"}, "bader_charges_e": {"O63": -1.53, "Si74": 3.01, "H96": 0.24}, "moments_muB": {"cell": 1.0, "H96": 0.47, "Si74": 0.24}, "gap_eV": {"r²SCAN+rVV10": 1.78, "HSE06-D3(BJ)": 2.14}, "dipole_e_Å": -0.98}, {"state": "the path's end", "is": "a minimum", "energy_eV": -0.15, "lengths_Å": {"O63–H96": 0.96, "Si74–O63": 3.75}, "stiff_vibrations_per_cm": [3853], "bonded_neighbours_Å": {"O63": "H96 0.96, Si48 1.62", "Si74": "F94 1.59, O77 1.63, O78 1.63", "H96": "O63 0.96"}, "bader_charges_e": {"O63": -1.46, "Si74": 2.5, "H96": 0.68}, "moments_muB": {"cell": 1.0, "Si74": 0.72}, "gap_eV": {"r²SCAN+rVV10": 2.97, "HSE06-D3(BJ)": 3.6}, "dipole_e_Å": -0.93}]}, "structures": {"about": "Positions in Å of the reacting groups and the atoms that hold them, with the vacuum along +z. The minima and saddles are r²SCAN+rVV10's. The slab is periodic in its plane, so two bonded atoms may be printed a cell apart.", "the path's start": "Si48 7.62 2.44 11.98; O63 7.11 2.81 13.48; Si74 7.39 1.92 14.83; O77 6.20 0.84 14.94; O78 8.76 1.06 14.87; F94 7.29 2.87 16.07; H96 5.11 4.70 12.66", "the saddle": "Si48 7.59 2.46 11.97; O63 6.91 2.92 13.44; Si74 7.56 1.84 14.80; O77 6.31 0.81 14.87; O78 8.87 0.87 15.04; F94 7.41 2.83 16.01; H96 5.88 3.52 13.31", "the path's end": "Si48 7.51 2.58 11.97; O63 6.76 3.33 13.20; Si74 8.09 1.08 15.89; O77 6.89 0.38 15.03; O78 9.48 0.28 15.61; F94 7.76 0.90 17.43; H96 5.82 3.51 13.12"}, "notes_on_the_results": {"doubts": ["This is one patch of 1.5 nm² of one glass, whose sites differ from each other and from other patches'. It has strained small rings, and hollows about 5 Å deep. Its highest filled level lies at its back.", "Another proposed path, which might be lower, came to nothing in DFT. The path has a hump, at which no saddle was found."]}, "run_times": ["search for the step's paths with the learned potential PET-MAD and D3(BJ) (96 atoms): 2,861 s on 16 vCPUs (AMD EPYC).", "starts for a second search with the learned potential PET-MAD and D3(BJ) (96 atoms): 428 s on 8 vCPUs (AMD EPYC).", "searches for saddles and their ends with a learned potential, and not DFT (96 atoms): 97 s on one shared H100.", "single points on a second search's paths with the learned potential PET-MAD and D3(BJ) (96 atoms): 46 s on 4 vCPUs (Intel Xeon).", "search for the lowest product with the learned potential PET-MAD and D3(BJ) (96 atoms): 206 s on 16 vCPUs (Intel Xeon).", "first guesses at the step's saddles with the learned potential PET-MAD and D3(BJ) (96 atoms): 176 s on 16 vCPUs (Intel Xeon).", "relaxations with a learned potential, and not DFT (96 atoms): 42 s on one shared H100.", "checks of the proposed structures with the learned potential PET-MAD and D3(BJ) (96 atoms): 21 s on 8 vCPUs (AMD EPYC).", "search for open lines to the bond with the learned potential PET-MAD and D3(BJ) (96 atoms): 290 s on 16 vCPUs (AMD EPYC).", "search for an intact product with the learned potential PET-MAD and D3(BJ) (96 atoms): 521 s on 16 vCPUs (AMD EPYC).", "single points of a molecule or a capped cluster in HSE06-D3(BJ), ωB97M-V, r²SCAN+rVV10, in a triple-zeta basis, in PySCF, 5 runs (1 to 12 atoms): 7 to 144 s each on 8 vCPUs (AMD EPYC, Intel Xeon).", "CCSD(T) of a molecule or a capped cluster in a triple-zeta basis, with MP2 in a quadruple-zeta one, in PySCF, 2 runs (1 to 11 atoms): 4 to 88 s each on 8 vCPUs (AMD EPYC, Intel Xeon).", "CCSD(T) of a molecule or a capped cluster in a triple-zeta basis, with MP2 in a quadruple-zeta one, in PySCF, 3 runs (12 atoms): 455 to 542 s each on 16 vCPUs (AMD EPYC, Intel Xeon)."]}